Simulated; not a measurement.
{"formula": "Ca2Cu2In", "space_group": "C2/c", "property": "plasma frequency and Fermi velocity", "method": {"name": "r²SCAN", "program": "The DFT code and BoltzTraP2 26.3.1", "known_error": "In our tests on 28 metals, its plasma frequencies missed the measured ones by 13% in the median and were mostly too high, most of all in the magnets Fe and FeSn, at 1.7 and 2.6 times the measured."}, "notes": ["BoltzTraP2 interpolated the bands from 1944 irreducible k-points. The sums over the Fermi surface are at 300 K, without spin–orbit coupling. The plasma frequency is Drude's, unscreened. All electrons are taken to have one mean free path λ, which isn't calculated. Correlations that make electrons heavier are left out."], "caution": "The crystal's structure or ground state is in some doubt; see the notes after the results.", "values": {"plasma_frequency_eV": 3.76, "rms_fermi_velocity_1e5_m_per_s": 4.48, "resistivity_times_mean_free_path_1e-16_ohm_m2": 17.1, "lowest_plasma_frequency_eV": 3.31, "highest_plasma_frequency_eV": 4.42, "resistivity_times_mean_free_path_along_best_axis_1e-16_ohm_m2": 13.4, "resistivity_times_mean_free_path_along_worst_axis_1e-16_ohm_m2": 20.1}, "structure": {"cell": {"a": 9.898, "b": 5.698, "c": 8.125, "beta": 103.62}, "sites": [["Ca", "8f", 0.1489, 0.1444, 0.1487], ["Cu", "8f", 0.1414, 0.3548, 0.4986], ["In", "4e", 0, 0.6457, 0.25]], "relaxed_in": "r²SCAN", "starting_structure": "a calculated one from the Alexandria database"}, "ground_state": {"method": "r²SCAN", "program": "dft", "energy_above_hull_meV_per_atom": 28, "magnetic_order": "none"}, "notes_on_the_results": {"notes": ["The plasma frequency is 4.42 eV at 10° from c, 3.47 along b and 3.31 at 10° from the normal to the bc plane, with a root mean square of 3.76. On their own k-mesh, these sums have 0.60 states per eV and atom at the Fermi level.", "The resistivity times λ is 13.4 × 10⁻¹⁶ Ω m² at 8° from c, 19.4 along b and 20.1 at 8° from the normal to the bc plane, with a harmonic mean of 17.1.", "The remaining notes are on the crystal's structure and ground state.", "Another structure of this formula, one built by analogy with a form of Ca₂Cu₂Ga, in space group Immm, lies 6 meV per atom below the crystal."]}, "run_times": {"this_property": ["r²SCAN single point with band energies, 8 runs (10 atoms, 200 k-points): from 12 s (bands at 93 k-points) to 33 s (bands at 972 k-points) on 16 vCPUs (AMD EPYC), summing to 3.3 min.", "BoltzTraP2, band interpolation and Boltzmann transport, 4 runs (10 atoms): from 5 s (5 bands, 93 irreducible k-points) to 30 s (6 bands, 1,944 irreducible k-points) on 4 vCPUs (AMD EPYC), summing to 51 s.", "Together these used 56 vCPU-minutes."]}}